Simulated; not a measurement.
{"formula": "TiFe2Pd6", "space_group": "Fmmm", "property": "magnetic ground state among collinear orders", "method": {"name": "r²SCAN", "program": "dft", "known_error": "On metals of V to Ni other than oxides and halides in our tests, it told rightly whether a magnet has a net moment or is an antiferromagnet in 82 of 96, made strong magnets' net moments 14% too large on average, and gave moments to 13 of 22 that have no magnetic order. Its competing phases and elements may have used any of our builds. Put on one zero, their energies agreed within 0.13 meV per atom in nine of ten, but about one magnetic run in fifty ended in another state."}, "notes": ["The moments are spins alone, and a site's is that within a sphere whose radius is about 0.4 of its atom's shortest bond.", "A label such as Pd1 counts that element's sites, in the structure's order.", "Moments that are too large can reverse the polarisation's sign, as they do in iron.", "r²SCAN puts the magnetic metals Cr, Fe and Co too low in energy beside many of their compounds, so one that has been made can seem unstable, most of all where that element is among its competing phases.", "In our tests r²SCAN made most magnetic metals' net moments too large, a few by over half. A weak moment can be several times too large, and even a large one may not be real."], "caution": "Some of these results are doubtful; see the notes after them.", "values": {"magnetic_order": "ferromagnetic", "kind_of_order_is_decided_in_this_method": false, "net_moment_μB_per_formula_unit": 7.2, "magnetisation_T": 0.64, "site_moments_μB": {"Ti": -0.28, "Fe": 3.44, "Pd1": 0.12, "Pd2": 0.18}, "spin_polarisation_at_fermi_level_percent": -26, "list_of_orders": [{"order": "parallel spins", "energy_meV_per_magnetic_atom": 0}, {"order": "spins opposed in none of the Fe–Fe pairs at 3.09 Å, all at 4.42 Å and none at 5.03 Å", "energy_meV_per_magnetic_atom": 1.5}, {"order": "spins opposed in half of the Fe–Fe pairs at 3.09 Å, none at 4.42 Å and none at 5.03 Å", "energy_meV_per_magnetic_atom": 79}, {"order": "spins opposed in none of the Fe–Fe pairs at 3.09 Å, none at 4.42 Å and all at 5.03 Å", "energy_meV_per_magnetic_atom": 80}, {"order": "spins opposed in all of the Fe–Fe pairs at 3.09 Å, none at 4.42 Å and all at 5.03 Å", "energy_meV_per_magnetic_atom": 108}]}, "structure": {"cell": {"a": 4.399, "b": 9.09, "c": 13.17}, "sites": [["Ti", "4a", 0, 0, 0], ["Fe", "8i", 0, 0, 0.3322], ["Pd", "8h", 0, 0.3455, 0], ["Pd", "16m", 0, 0.1539, 0.1662]], "relaxed_in": "r²SCAN", "starting_structure": "a calculated one from the Alexandria database"}, "ground_state": {"method": "r²SCAN", "program": "dft", "energy_above_hull_meV_per_atom": 65}, "notes_on_the_results": {"notes": ["By their coarse meshes of k-points, the list's energies can be several meV off.", "The polarisation is averaged over about 0.1 eV, and is negative since it favours the minority spin.", "The magnetic order is undecided, since the lowest states are too close to rank with confidence. One of them has opposed spins and no net moment, and the values are for another. The opposed moments on Ti are too small to count in the order's name, and over 0.5 μB they would make it ferrimagnetic.", "This is the lowest state found from 12 collinear starts. The list's distances and energies, per Fe, are from rougher runs with fewer k-points, on the structure relaxed from parallel spins. With the two compared states relaxed and with the full k-points, the best other state lies 2.1 meV per Fe higher. The list leaves out further states, from +90 up."]}}